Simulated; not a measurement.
{"film": "hydrogenated amorphous silicon carbide (SiC:H) with 42% H", "guest": "Ta", "charge": "+1", "method": "Plane-wave PAW DFT in our DFT code, at Γ, in fixed periodic cells with one added atom of the guest. Many starts were proposed by a learned potential, and r²SCAN found every structure here, with a cutoff of 330 eV, coarse grids and a held total spin. Energies are single points at those structures, with a free spin and the program's search for lower electronic states, in r²SCAN, r²SCAN+rVV10 and PBEsol at 570 eV, and in HSE06 and DD-PBE0 at 510 eV. (The cutoffs are smooth, and the program's warnings quote their upper ends, 10% higher.) Another method may prefer another site, spin or path than r²SCAN's. DD-PBE0 is PBE0 with 1/ε∞ of exact exchange, here 0.24. A full shell with a wide gap was tested for a magnetic state only in r²SCAN. There is no spin–orbit coupling, and no thermal or zero-point term. A cell's highest filled and lowest empty Kohn–Sham levels are given where they lie at the guest, shifted for its images, which can put them outside the gap.", "cells": "The film is modelled by 5 periodic cells, with no surface, which were chosen from 12 for a low energy and a wide gap. Each was built from chosen groups, with no dangling bond, by Wooten, Winer and Weaire's bond switching on our own rough springs, at a chosen 1.95 g/cm³, so its chemistry is assumed, and a deposited film has more defects. The learned potential PET-MAD-S 1.6 then relaxed each, with or without a brief anneal, and kept whichever of 70 or more local disturbances lowered it, and r²SCAN+rVV10 relaxed it to zero stress. This record uses 3 of them.", "check_against_measurements": "This film and charge haven't been checked. In the method's main check, which it missed, singly charged ions' barriers in SiO₂ and As₂Se₃ were about a quarter too low. Six looser comparisons were from 56% too low to 31% too high, and four disputed or doubtful measurements were missed by factors of 2 to 9.", "known_errors": "Cells' barriers scatter by a median 21% of their mean. A missed chain leaves a barrier too high, and a missed site too low. Searched twice as hard from another seed, 11 barriers under 2.8 eV moved by a mean of 7% (37% at worst). Higher ones are usually too high: 11 moved by a mean of 12% (39% at worst), mostly downwards. The RPA, at r²SCAN's structures, differed from 113 full shells' barriers by a mean of 4%, and VASP's r²SCAN from 14 barriers by 1%. In cells four times as large, 9 barriers at charge +1 moved by a mean of 1.4%, and 3 other saddles weren't found again. Real films have rarer and deeper traps, and other defects, than a few small cells do.", "film_alone": {"atoms_in_a_cell": {"Si": 40, "C": 44, "H": 60}, "density_g_per_cm3": 1.98, "r²SCAN_permittivity_at_Γ_as_a_median_of_three_cells": {"static": 5.76, "optical": 4.25}, "gap_at_Γ_eV": {"r²SCAN": 3.09, "r²SCAN+rVV10": 3.06, "PBEsol": 2.67, "HSE06": 3.7, "DD-PBE0": 4.37}}, "definitions": "A cell's barrier is the highest top on the lowest chain of hops found that takes the guest from its lowest site to a site at least 10 Å away, and counts from the lowest site. The search, in r²SCAN, pulled the guest from the low sites in many directions, ran elastic bands between some of them, converged the saddles that mattered, and relaxed to both sides of each. The other methods were run only at the first site and r²SCAN's one or two highest tops, so they can miss their own highest. It's that atom's own barrier, with no field and no other defect. The charge is the whole cell's, and the barrier has no correction for its images. The film's strain energy is that of its atoms as they stand, with the guest taken away, over the untouched film. Its lasting change compares the last site with the first, each emptied and relaxed. Two of the film's atoms count as bonded up to 0.33 Å over their covalent radii's sum, unless both are Si, Ge, B or P and they share two or more N, O or C neighbours. A bond is listed as broken or made only if their distance also changes by over 0.5 Å, and a metal's contacts with metals, Si or Ge aren't listed.", "this_charge's_mean_energy_over_the_stablest_at_mid-gap_eV": {"r²SCAN": 0.32, "HSE06": 0.23}, "methods_spread_percent_of_r²SCAN's": 14, "methods_agree_on_the_cells'_order": true, "rates": {"about": "log₁₀ of the rate a second of such a move, from each method's mean barrier, with an assumed prefactor of 10¹³ a second, no field, and the film and the charge unchanged. An error of 0.2 eV is 1.5 powers of ten at 400 °C.", "100 °C": {"r²SCAN": -48.5, "r²SCAN+rVV10": -47.8, "PBEsol": -39.7, "HSE06": -48.3, "DD-PBE0": -48.3, "r²SCAN's_slowest_and_fastest_cells": [-58.5, -32.7]}, "400 °C": {"r²SCAN": -21.1, "r²SCAN+rVV10": -20.7, "PBEsol": -16.2, "HSE06": -21.0, "DD-PBE0": -21.0, "r²SCAN's_slowest_and_fastest_cells": [-26.6, -12.4]}}, "by_cell": {"cell 1": {"search": "9 paths that a learned potential proposed, 411 pulls (166 of them drawing together atoms of the film that had lost a bond) and 25 bands met 358 sites and 48 converged saddles, in 26,632 force calls, of which the last 7,933 gained little or nothing.", "r²SCAN": {"lowest_site": {"film's_bonds_changed": {"broken": {"Si–H": 1, "C–H": 1}}, "neighbours_Å": "H 1.75, H 1.75, H 1.89, C 2.22, C 2.40, Si 2.73, C 2.77", "cell's_moment_μB": 0, "lowest_empty_level": {"over_the_film's_valence_edge_eV": 1.56, "share_on_the_guest": 0.27}, "film's_strain_energy_eV": 7.98, "atoms_within_3.6_Å_of_the_guest_xyz": "H 1.34 -0.10 1.12; H 0.04 1.14 1.33; H 1.73 -0.31 -0.71; C 0.02 -2.22 0.19; C -1.74 1.49 -0.70; Si 1.19 -0.04 -2.21; H -1.58 1.94 0.28; Si -2.65 -0.19 -0.62; C -2.32 -1.00 1.14; Si -0.48 1.96 -1.99; Si 0.92 2.91 -0.21; Si -1.00 -2.42 1.71; Si -1.34 -2.72 -1.04; C -2.11 -1.26 -2.07; H 3.14 0.58 0.59; H 0.78 -1.54 3.04"}, "highest_top": {"distance_from_the_lowest_site_Å": 7.3, "film's_bonds_changed_since_then": {"broken": {"Si–H": 1}, "made": {"Si–H": 1, "C–H": 1}}, "neighbours_Å": "H 1.73, H 1.79, H 1.85, H 1.88, H 2.00, H 2.11, C 2.48", "cell's_moment_μB": 0, "highest_filled_level": {"over_the_film's_valence_edge_eV": 0.44, "share_on_the_guest": 0.05}, "lowest_empty_level": {"over_the_film's_valence_edge_eV": 0.95, "share_on_the_guest": 0.35}, "film's_strain_energy_eV": 6.84, "atoms_within_3.6_Å_of_the_guest_xyz": "H 1.42 0.33 -0.93; H -0.24 0.00 1.78; H 0.45 1.70 -0.58; H 0.89 -1.65 0.14; H -1.64 0.41 -1.07; H -0.17 -0.91 -1.90; C -0.54 1.33 1.81; C -2.42 0.24 -0.25; Si 0.99 2.04 0.95; C 2.13 0.59 1.12; Si 2.37 -1.18 0.64; C 0.69 -0.76 -2.61; H 0.89 0.30 -2.78; H -1.15 -2.64 -0.91; Si -2.38 1.40 1.28; Si -2.98 -1.53 0.23; H -3.23 0.63 -0.87; Si 3.40 0.88 -0.52; Si 2.21 -1.80 -2.14"}, "hops": [{"top_eV": 3.55, "neighbours_at_the_top_Å": "H 1.79, H 1.98, C 2.06, C 2.23, H 2.24, C 2.39, Si 2.48", "next_site_eV": 2.0, "neighbours_there_Å": "H 1.71, H 1.78, C 2.12, C 2.14, H 2.23, C 2.63", "guest_moves_Å": 1.8, "film's_largest_move_Å": 2.5, "lesser_sites_passed": 5}, {"top_eV": 3.45, "neighbours_at_the_top_Å": "H 1.71, C 2.16, H 2.18, C 2.21, C 2.50, H 2.50", "next_site_eV": 0.7, "neighbours_there_Å": "H 1.74, H 1.76, C 2.04, H 2.06, H 2.07, H 2.07, C 2.17", "guest_moves_Å": 2.0, "film's_largest_move_Å": 2.6, "lesser_sites_passed": 2}, {"neighbours_at_the_top_Å": "H 1.73, H 1.79, H 1.85, H 1.88, H 2.00, H 2.11, C 2.48", "next_site_eV": 2.62, "neighbours_there_Å": "H 1.71, H 1.77, H 1.79, C 2.19, C 2.38, H 2.47", "guest_moves_Å": 6.4, "film's_largest_move_Å": 4.9, "lesser_sites_passed": 3}, {"top_eV": 4.98, "top_is": "the highest point of a pull or a band, as no saddle converged", "neighbours_at_the_top_Å": "H 1.79, H 1.86, C 2.04, H 2.17, H 2.18, C 2.23, C 2.95", "next_site_eV": 1.28, "neighbours_there_Å": "H 1.76, H 1.77, H 1.80, C 2.20, Si 2.43, C 2.52, C 2.76", "guest_moves_Å": 0.5, "film's_largest_move_Å": 4.7, "lesser_sites_passed": 3}, {"top_eV": 3.47, "neighbours_at_the_top_Å": "H 1.78, H 1.81, H 1.83, H 2.42, C 2.72", "next_site_eV": 2.11, "neighbours_there_Å": "H 1.82, H 1.85, H 1.98, H 2.46, Si 2.52, C 2.58, C 2.69", "guest_moves_Å": 0.3, "film's_largest_move_Å": 3.1}, {"top_eV": 3.97, "top_is": "the highest point of a pull or a band, as no saddle converged", "neighbours_at_the_top_Å": "H 1.84, H 1.96, C 2.00, H 2.11, H 2.43, Si 2.73", "next_site_eV": 2.02, "neighbours_there_Å": "C 2.11, H 2.22, Si 2.35, C 2.46, H 2.46, H 2.47, Si 2.57, H 2.61, Si 2.63", "guest_moves_Å": 3.8, "film's_largest_move_Å": 1.3, "lesser_sites_passed": 3}], "film's_bonds_changed_at_the_end": {"broken": {"Si–H": 1, "Si–C": 1, "C–H": 1}, "made": {"Si–H": 2, "C–H": 2}}, "lasting_change_in_the_film_eV": -2.58}}, "cell 2": {"search": "8 paths that a learned potential proposed, 488 pulls (208 of them drawing together atoms of the film that had lost a bond) and 15 bands met 408 sites and 49 converged saddles, in 32,651 force calls, of which the last 2,531 gained little or nothing.", "r²SCAN": {"lowest_site": {"film's_bonds_changed": {"broken": {"Si–C": 3}, "made": {"Si–Si": 1}}, "neighbours_Å": "H 1.86, C 2.05, C 2.06, C 2.22, Si 2.45", "cell's_moment_μB": 0, "lowest_empty_level": {"over_the_film's_valence_edge_eV": 0.92, "share_on_the_guest": 0.5}, "film's_strain_energy_eV": 5.51, "atoms_within_3.6_Å_of_the_guest_xyz": "H -0.45 1.60 0.83; C -0.13 0.89 -1.84; C -1.10 -1.72 0.22; C 1.91 0.45 1.04; H -1.72 -1.37 -0.63; Si 2.18 -1.11 0.14; Si 1.03 1.98 1.36; H -2.15 2.12 -0.50; H -0.33 -0.52 3.06; Si -1.35 2.43 -1.72; Si -0.78 -0.28 -3.17; Si 1.57 1.43 -2.51; H -1.66 0.62 2.92; Si -2.31 -1.91 1.65; Si -0.62 -3.46 -0.37; H -2.62 -0.66 2.36"}, "highest_top": {"distance_from_the_lowest_site_Å": 5.9, "film's_bonds_changed_since_then": {"broken": {"Si–Si": 1, "Si–H": 2, "Si–C": 1}, "made": {"Si–C": 3}}, "neighbours_Å": "H 1.73, H 1.73, H 2.01, C 2.03, H 2.15", "cell's_moment_μB": 0.0, "guest's_Hirshfeld_moment_μB": 0.08, "lowest_empty_level": {"over_the_film's_valence_edge_eV": 0.53, "share_on_the_guest": 0.35}, "film's_strain_energy_eV": 10.21, "atoms_within_3.6_Å_of_the_guest_xyz": "H 0.29 0.15 1.69; H 0.88 -1.16 -0.95; H 0.35 1.92 0.49; C -1.38 -1.44 0.37; H -2.03 0.69 0.14; H 1.85 0.20 -1.80; Si 2.30 -0.61 1.26; C -2.26 1.74 -0.15; Si -0.71 2.92 -0.15; Si -0.23 -2.75 1.32; H -0.89 -1.97 -2.39; H 0.81 2.40 -2.04; C 1.40 -2.11 2.15; Si -0.45 -0.77 -3.21; Si -2.48 -1.26 1.96; H 2.46 1.79 1.64; H -1.62 0.85 2.96; Si -2.43 -2.52 -0.77"}, "hops": [{"top_eV": 2.36, "neighbours_at_the_top_Å": "H 1.75, H 1.97, H 1.99, C 2.15, H 2.22, Si 2.42", "next_site_eV": 0.52, "neighbours_there_Å": "H 1.77, C 2.06, C 2.07, H 2.32, Si 2.56, Si 2.73", "guest_moves_Å": 0.8, "film's_largest_move_Å": 1.8, "lesser_sites_passed": 2}, {"top_eV": 3.82, "neighbours_at_the_top_Å": "H 1.97, C 2.00, C 2.38, H 2.38, Si 2.42, C 2.44, Si 2.54, Si 2.61, Si 2.70, Si 2.92", "next_site_eV": 1.83, "neighbours_there_Å": "C 1.90, H 2.01, C 2.22, C 2.44, Si 2.58, Si 2.66", "guest_moves_Å": 4.7, "film's_largest_move_Å": 2.6, "lesser_sites_passed": 3}, {"top_eV": 3.79, "neighbours_at_the_top_Å": "H 1.77, H 1.79, H 1.86, C 2.23, H 2.47, C 2.53, Si 2.54", "next_site_eV": 2.15, "neighbours_there_Å": "H 1.74, H 1.74, H 2.06, H 2.08, C 2.11, H 2.17, H 2.30", "guest_moves_Å": 3.6, "film's_largest_move_Å": 3.6, "lesser_sites_passed": 13}, {"top_eV": 4.1, "neighbours_at_the_top_Å": "H 1.74, H 2.00, H 2.03, H 2.19, C 2.22, Si 3.05", "next_site_eV": 2.15, "neighbours_there_Å": "H 1.74, H 1.74, H 2.07, H 2.08, C 2.10, H 2.17, H 2.30", "guest_moves_Å": 0.0, "film's_largest_move_Å": 2.4}, {"top_eV": 4.98, "neighbours_at_the_top_Å": "H 1.73, H 1.73, H 2.01, C 2.03, H 2.15", "next_site_eV": 2.51, "neighbours_there_Å": "H 1.75, H 1.89, H 1.91, C 2.22, H 2.31, C 2.73, C 2.81, Si 2.92", "guest_moves_Å": 3.2, "film's_largest_move_Å": 3.3, "lesser_sites_passed": 4}, {"top_eV": 4.78, "top_is": "the highest point of a pull or a band, as no saddle converged", "neighbours_at_the_top_Å": "H 1.71, H 1.84, H 1.98, H 2.03, C 2.11, H 2.16, Si 2.48", "next_site_eV": 2.86, "neighbours_there_Å": "H 1.76, H 1.80, H 1.92, H 1.92, C 2.09, C 2.12, H 2.15", "guest_moves_Å": 2.8, "film's_largest_move_Å": 3.0, "lesser_sites_passed": 1}], "film's_bonds_changed_at_the_end": {"broken": {"Si–Si": 1, "Si–H": 4, "Si–C": 1, "C–H": 1}, "made": {"Si–C": 3, "Si–H": 3}}, "lasting_change_in_the_film_eV": 3.42}}, "cell 3": {"search": "7 paths that a learned potential proposed, 576 pulls (260 of them drawing together atoms of the film that had lost a bond) and 27 bands met 358 sites and 73 converged saddles, in 32,082 force calls, of which the last 7,813 gained little or nothing.", "r²SCAN": {"lowest_site": {"film's_bonds_changed": {"broken": {"Si–C": 4}, "made": {"Si–Si": 1, "Si–C": 1}}, "neighbours_Å": "C 2.04, C 2.11, C 2.12, C 2.17, Si 2.59", "cell's_moment_μB": 0, "highest_filled_level": {"over_the_film's_valence_edge_eV": -0.15, "share_on_the_guest": 0.14}, "lowest_empty_level": {"over_the_film's_valence_edge_eV": 1.58, "share_on_the_guest": 0.43}, "film's_strain_energy_eV": 7.43, "atoms_within_3.6_Å_of_the_guest_xyz": "C 0.99 -0.35 1.75; C 1.87 0.40 -0.89; C -2.05 -0.31 -0.43; C -0.21 2.08 0.58; Si 1.10 2.22 -0.75; Si -1.51 -2.09 -0.39; Si 2.54 -0.39 0.69; Si 0.76 1.49 2.13; H -0.34 -0.28 -2.84; H 1.16 -2.74 0.05; Si -3.09 0.15 0.99; Si -2.60 0.39 -2.03; C -1.14 0.39 -3.21; H 3.02 -1.75 0.50"}, "highest_top": {"distance_from_the_lowest_site_Å": 8.0, "film's_bonds_changed_since_then": {"broken": {"Si–Si": 1, "Si–C": 1, "Si–H": 1, "C–H": 1}, "made": {"Si–C": 4, "H–H": 1}}, "neighbours_Å": "H 1.79, H 1.80, H 1.83, C 2.28, C 2.29, Si 2.45, Si 2.46", "cell's_moment_μB": 0, "highest_filled_level": {"over_the_film's_valence_edge_eV": -0.43, "share_on_the_guest": 0.26}, "lowest_empty_level": {"over_the_film's_valence_edge_eV": 1.1, "share_on_the_guest": 0.17}, "film's_strain_energy_eV": 7.61, "atoms_within_3.6_Å_of_the_guest_xyz": "H 0.98 -0.20 -1.49; H 0.45 0.56 -1.66; H -0.67 1.42 0.94; C 1.57 -0.66 1.52; C 0.22 -2.15 -0.75; Si 1.87 -1.58 -0.10; Si -1.46 -1.98 0.08; Si 0.86 2.31 -1.04; C 2.48 1.77 -0.14; Si 2.42 1.10 1.65; C -1.12 -2.31 1.88; Si 0.48 -1.75 2.66; H 1.48 -1.16 -2.94"}, "hops": [{"top_eV": 2.71, "neighbours_at_the_top_Å": "C 2.02, C 2.08, H 2.35, Si 2.39, C 2.48", "next_site_eV": 0.99, "neighbours_there_Å": "C 1.97, H 2.03, C 2.18, H 2.37, C 2.42, Si 2.42", "guest_moves_Å": 2.5, "film's_largest_move_Å": 2.5, "lesser_sites_passed": 6}, {"top_eV": 2.78, "top_is": "the highest point of a pull or a band, as no saddle converged", "neighbours_at_the_top_Å": "C 2.13, H 2.14, C 2.20, C 2.34, Si 2.43, C 2.46, C 2.89", "next_site_eV": 0.95, "neighbours_there_Å": "C 1.98, H 2.03, C 2.22, C 2.43, C 2.43, Si 2.45", "guest_moves_Å": 0.1, "film's_largest_move_Å": 1.0, "lesser_sites_passed": 1}, {"top_eV": 2.78, "neighbours_at_the_top_Å": "H 2.09, C 2.19, Si 2.37, C 2.44, C 2.53, Si 2.58, C 2.61, Si 2.62, Si 2.87", "next_site_eV": 1.25, "neighbours_there_Å": "H 1.78, C 2.14, H 2.20, C 2.25, C 2.38, Si 2.40, Si 2.56, C 2.70", "guest_moves_Å": 0.7, "film's_largest_move_Å": 1.7, "lesser_sites_passed": 3}, {"top_eV": 3.15, "top_is": "the highest point of a pull or a band, as no saddle converged", "neighbours_at_the_top_Å": "H 1.79, H 1.83, H 2.13, C 2.17, C 2.34, H 2.42, Si 2.54, Si 2.73", "next_site_eV": 1.29, "neighbours_there_Å": "H 1.80, H 1.92, H 1.97, H 2.04, C 2.06, H 2.33", "guest_moves_Å": 4.7, "film's_largest_move_Å": 2.6, "lesser_sites_passed": 7}, {"top_eV": 3.39, "neighbours_at_the_top_Å": "H 1.79, H 1.80, H 1.83, C 2.28, C 2.29, Si 2.45, Si 2.46", "next_site_eV": 1.94, "neighbours_there_Å": "H 1.73, H 1.78, C 2.19, Si 2.50, C 2.58, Si 2.59", "guest_moves_Å": 2.1, "film's_largest_move_Å": 2.9, "lesser_sites_passed": 3}, {"top_eV": 3.24, "neighbours_at_the_top_Å": "H 1.78, H 1.80, H 2.03, H 2.33, C 2.39, Si 2.48, C 2.56", "next_site_eV": 2.1, "neighbours_there_Å": "H 1.73, H 1.76, H 1.98, H 2.28, C 2.46, Si 2.46, H 2.47", "guest_moves_Å": 3.8, "film's_largest_move_Å": 2.8, "lesser_sites_passed": 5}], "film's_bonds_changed_at_the_end": {"broken": {"Si–Si": 1, "Si–H": 2, "Si–C": 1}, "made": {"Si–C": 4}}, "lasting_change_in_the_film_eV": -2.02}}}, "doubts": ["Some of these results are doubtful; see the notes after them."], "notes_on_the_results": {"doubts": ["In cell 2 the guest leaves the film damaged, so a lower way probably exists, which may be a collective one."]}, "run_times": ["further relaxations at one charge, in r²SCAN at the searches' cutoff, in our DFT code, 3 runs (145 atoms): 94 to 115 s each on one H100.", "a stretch of the search for hops, in r²SCAN at the searches' cutoff, in our DFT code, 8 runs (145 atoms): 416 to 2,868 s each on one H100.", "searches for saddles and their ends with a learned potential, and not DFT, 6 runs (145 atoms): 369 to 837 s each on one shared H100.", "saddles from proposed paths, in r²SCAN at the searches' cutoff, in our DFT code, 3 runs (145 atoms): 215 to 290 s each on one H100.", "bands that could complete a lower chain, in r²SCAN at the searches' cutoff, in our DFT code, 5 runs (145 atoms): 88 to 131 s each on one H100.", "single points in r²SCAN, with the search for lower states, in our DFT code, 12 runs (144 to 145 atoms): 53 to 915 s each on 8 vCPUs (AMD EPYC 9755).", "single points in r²SCAN, then r²SCAN+rVV10, then PBEsol, with the search for lower states, in our DFT code, 7 runs (145 atoms): 193 to 666 s each on 8 vCPUs (AMD EPYC 9755).", "single points in HSE06, then DD-PBE0, with the search for lower states, in our DFT code, 7 runs (145 atoms): 26 to 70 s each on one H100.", "relaxations of the film with the guest taken out, in r²SCAN at the searches' cutoff, in our DFT code, 3 runs (144 atoms): 265 to 579 s each on 4 vCPUs (AMD EPYC 9755)."]}